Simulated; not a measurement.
{"formula": "Pd2Si0.238As0.762", "space_group": "P-62m", "property": "random alloy", "of": {"alloy": "Pd2Si1-xAsx", "x": 0.762}, "method": {"name": "r²SCAN on a special quasirandom cell of 63 atoms, at 0 K and without the entropy of mixing", "program": "The DFT code, and icet 4.0 for the arrangement", "known_error": "We have no test on such alloys, and in our tests on eight alloys of two metals, the mixing energy missed the measured or fitted one by 17 meV per atom on average, and by 48 in Cu–Au."}, "notes": ["Neither end member was found to have moments, and the cell was calculated without spin.", "The distances are means over each shared site's 9 nearest atoms.", "Si is spread evenly over 2 kinds of site, though real atoms may prefer one."], "values": {"mixing_energy_meV_per_atom": -5.8, "interaction_parameter_eV_per_shared_site": -0.097, "formation_energy_eV_per_atom": -0.442, "density_g_per_cm3": 10.01, "volume_Å3_per_atom": 15.29, "volume_above_vegards_law_percent": 0.2, "mean_nearest_neighbour_distances_Å": {"Pd–Si": 2.54, "Pd–As": 2.64}}, "structure": {"cell": {"a": 6.63, "c": 3.616}, "sites": [["Pd", "3f", 0.3938, 0, 0], ["Pd", "3g", 0.7361, 0, 0.5], [{"Si": 0.238, "As": 0.762}, "1a", 0, 0, 0], [{"Si": 0.238, "As": 0.762}, "2d", "1/3", "2/3", 0.5]], "relaxed_in": "r²SCAN", "starting_structure": "one between the relaxed Pd2Si and Pd2As, both begun in the structure of Pd2Si, which is a measured one from the Crystallography Open Database"}, "ground_state": {"method": "r²SCAN", "program": "dft", "energy_above_hull_meV_per_atom": 28}, "notes_on_the_results": {"notes": ["Among measured and predicted phases the hull is of Pd6SiAs2 (P-62m), Pd7As3 (R-3) and PdAs2 (Pa-3), and lies 34 meV per atom below the end members in this structure, from which the mixing energy is taken.", "The mixing energy takes the end members on the cell's own k-points, and would be −5.8 meV per atom with them on their usual meshes. In our tests on small cells of metals, the k-points left errors of up to 4 meV per atom in the mixing energy.", "The structure is the supercell's average, in Pd2Si's symmetry, and the atoms lie up to 0.28 Å from its sites. A learned potential took the relaxation's first steps, and DFT finished it.", "The formation energy is relative to fcc Pd (ferromagnetic in r²SCAN, unlike the real metal; the moments lower that metal by about 10 meV per Pd atom), black As (not its usual form) and diamond Si."]}, "run_times": {"this_property": ["r²SCAN single point, 5 runs (9 atoms): from 6 s (112 k-points, spin-polarised) to 26 s (360 k-points, spin-polarised, light settings) on 4 vCPUs, summing to 76 s.", "r²SCAN relaxation (9 atoms, 396 k-points, 4 steps): 36 s on 4 vCPUs (Intel Xeon Platinum 8259CL).", "r²SCAN single point with band energies (9 atoms, 396 k-points, bands at 158 k-points): 25 s on 4 vCPUs (Intel Xeon 6975P-C).", "The learned potential PET-MAD, first guess at the structure, which DFT may not use (9 atoms): 17 s on 4 vCPUs (AMD EPYC).", "r²SCAN single point, 5 runs (9 atoms): from 12 s (270 k-points, light settings) to 20 s (896 k-points) on 4 vCPUs (AMD EPYC), summing to 78 s.", "r²SCAN single point, 3 runs: from 24 s (9 atoms, 700 k-points) to 3.5 min (63 atoms, 100 k-points) on 16 vCPUs (AMD EPYC), summing to 4.3 min.", "r²SCAN relaxation (9 atoms, 360 k-points, 5 steps): 25 s on 4 vCPUs (AMD EPYC).", "r²SCAN relaxation, 2 runs (5 steps): 10 s (9 atoms, 896 k-points) and 4.4 min (63 atoms, 48 k-points) on 16 vCPUs (AMD EPYC).", "r²SCAN single point with band energies (9 atoms, 396 k-points, bands at 148 k-points): 28 s on 4 vCPUs (AMD EPYC).", "The learned potential PET-MAD, relaxations of the shaken end members, with the choice of their supercell (63 atoms): 1.7 min on 4 vCPUs (AMD EPYC).", "icet and the learned potential PET-MAD, search for a special quasirandom structure, and its relaxation to start DFT from (63 atoms): 69 s on 4 vCPUs (AMD EPYC).", "Together these used 2.9 vCPU-hours.", "Its runs, timed or not, include those on its pure end members."]}}